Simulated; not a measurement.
{"material": "Ni on 3C-SiC(001)", "family": "contacts to silicon carbide", "design": {"semiconductor": "3C-SiC", "face": "(001)", "contact": "Ni"}, "name": "Ni on 3C-SiC(001)", "semiconductor": "3C-SiC", "semiconductor_face": "(001)", "contact": "Ni", "contact_structure": "fcc", "contact_space_group": "Fm-3m", "spin": "collinear, started from parallel moments", "terminating_element": null, "segregated_element": null, "method": "Periodic cells of alternating semiconductor and contact, each with two interfaces and its own orientation of the contact, which takes the strain. The learned potential PET-MAD chose each cell's endings and arrangement. Our DFT code then relaxed all but the semiconductor's middle in r²SCAN (PAW, 480 eV). A barrier joins r²SCAN's Fermi level to the bulk's HSE06 band edges through the electrostatic potential in that middle, with spin–orbit coupling in the valence edge. It and the interface energy are means of the cell's two interfaces. The interface energy is against the bulk semiconductor and the strained contact, whose strain energy is r²SCAN's, at the chemical potentials given, which are in the middle of any range that is left free, and against the pure element for any added atoms. What any stress in that crystal adds to their difference is taken out. The comparison with measurements doesn't test that strain energy. The interface energy with no reservoir has each cell at the potentials that favour it least, of those that the two crystals allow. A relaxation has settled once its forces are under 0.12 eV/Å and the next step promises under 0.03 eV, or once they are under 0.35 eV/Å and two steps have gained under 0.03 eV.", "check_against_measurements": {"summary": "This method failed its comparison with measurements on such contacts. Against 8 published barriers of cleanly laid or reacted contacts on bare 6H-SiC, it was 0.39 eV off (root mean square), and 0.18 eV too high on average. Seven more, on oxygen-covered 3C-SiC, were 0.71 eV too low. Over all 15, the difference between two contacts was 0.51 eV off, which is worse than the 0.41 eV of predicting none, and had the right sign in only 12 of 23 pairs that differ by 0.2 eV or more. Most compounds, and interface energies, are unchecked. The calculated gaps are 0.11 to 0.14 eV under the measured ones in Hara's thesis (Kyoto University). So these values are this method's, and aren't known to be a real contact's.", "properties": {}}, "notes": ["every interface is clean and at 0 K; the search lets the outer 3 to 4 Å of each crystal mix, which for a reactive metal can take up most or all of the contact, as that may be only 11 Å thick", "the search is short and can miss the lowest arrangement, and the barriers have no image lowering or band bending", "the k-mesh is shifted to leave out the zone's centre, so states at a band's very edge aren't sampled; a negative barrier means that the Fermi level lies in the band, and its size is rough", "VASP supplied the band edges' small steps from the k-mesh to the true extrema, and the spin–orbit shift"], "caution": "Some of these results are doubtful; see the notes after them.", "electron_barrier_eV": 0.58, "hole_barrier_eV": 1.65, "hse06_band_gap_eV": 2.22, "interface_energy_J_per_m2": 1.07, "interface_energy_with_no_reservoir_J_per_m2": 1.41, "values_are": "means over the cells", "cells_without_a_result": 0, "barrier_standard_error_eV": 0.16, "barrier_standard_error_is": "from the 0.27 eV by which such a contact's cells usually scatter", "chemical_potentials_against_the_elements_eV": {"Si": -0.36, "C": -0.36, "Ni": 0.0}, "cells": [{"contact_face": "(111)", "contact_strains_percent": [4.9, -5.9], "area_angstrom2": 56.9, "formula": "C60Ni75Si68", "electron_barrier_eV": 0.58, "hole_barrier_eV": 1.64, "interface_energy_J_per_m2": 0.65, "k_mesh": [4, 4, 1], "largest_force_eV_per_angstrom": 0.043, "relaxation_settled": true, "thickest_mixed_layer_angstrom": 0.5, "contact_atoms": 75, "contact_atoms_over_3.6_angstrom_from_the_semiconductors": 43, "structure_from_the_learned_potential": {"lattice_angstrom": [[6.157, 0.0, 0.0], [0.0, 9.236, 0.0], [0.812, -3.166, 37.62]], "species": ["Ni", "Ni", "Ni", "Ni", "Ni", "Ni", "Ni", "Ni", "Ni", "Ni", "Ni", "Si", "Ni", "Ni", "Ni", "Ni", "Ni", "Ni", "Ni", "Ni", "Ni", "Ni", "Si", "Si", "Si", "Si", "Si", "Si", "C", "C", "C", "C", "C", "C", "Si", "Si", "Si", "Si", "Si", "Si", "C", "C", "C", "C", "C", "C", "Si", "Si", "Si", "Si", "Si", "Si", "C", "C", "C", "C", "C", "C", "Si", "Si", "Si", "Si", "Si", "Si", "C", "C", "C", "C", "C", "C", "Si", "Si", "Si", "Si", "Si", "Si", "C", "C", "C", "C", "C", "C", "Si", "Si", "Si", "Si", "Si", "Si", "C", "C", "C", "C", "C", "C", "Si", "Si", "Si", "Si", "Si", "Si", "C", "C", "C", "C", "C", "C", "Si", "Si", "Si", "Si", "Si", "Si", "C", "C", "C", "C", "C", "C", "Si", "Si", "Si", "Si", "Si", "Si", "C", "C", "C", "C", "C", "C", "Si", "Si", "Si", "Si", "Si", "Si", "C", "C", "C", "C", "C", "C", "Si", "Si", "Si", "Si", "Si", "Si", "Ni", "Ni", "Ni", "Ni", "Ni", "Ni", "Ni", "Ni", "Ni", "Ni", "Si", "Ni", "Ni", "Ni", "Ni", "Ni", "Ni", "Ni", "Ni", "Ni", "Ni", "Ni", "Ni", "Ni", "Ni", "Ni", "Ni", "Ni", "Ni", "Ni", "Ni", "Ni", "Ni", "Ni", "Ni", "Ni", "Ni", "Ni", "Ni", "Ni", "Ni", "Ni", "Ni", "Ni", "Ni", "Ni", "Ni", "Ni", "Ni", "Ni", "Ni", "Ni", "Ni", "Ni", "Ni"], "cartesian_positions_angstrom": [[4.601, 1.912, -14.347], [5.733, 7.03, -14.315], [2.907, 3.655, -14.325], [2.343, 1.154, -14.306], [1.8, 7.865, -14.267], [5.14, 4.542, -14.272], [0.116, 0.298, -14.268], [1.235, 5.293, -14.23], [0.642, 2.838, -14.222], [3.442, 6.197, -14.203], [4.028, 8.689, -14.215], [4.352, 3.219, -12.582], [1.03, 6.664, -12.311], [1.558, 0.039, -12.313], [4.933, 6.023, -12.306], [2.108, 2.564, -12.293], [3.757, 0.892, -12.221], [5.524, 8.389, -12.226], [0.264, 4.237, -12.109], [3.202, 7.604, -12.105], [6.023, 1.685, -12.108], [2.851, 4.899, -12.099], [4.62, 4.66, -10.442], [1.671, 7.708, -10.423], [1.404, 1.543, -10.412], [4.527, 7.7, -10.359], [1.54, 4.618, -10.35], [4.73, 1.511, -10.326], [4.599, 3.095, -9.295], [1.54, 9.238, -9.282], [1.541, 6.175, -9.261], [4.631, 6.163, -9.257], [1.533, 3.072, -9.254], [4.622, 9.227, -9.226], [3.073, 3.079, -8.182], [6.145, 3.089, -8.179], [0.008, 6.167, -8.172], [3.082, 6.159, -8.17], [3.071, 0.01, -8.167], [0.012, 9.227, -8.163], [6.154, 1.544, -7.089], [3.077, 4.617, -7.087], [6.155, 4.624, -7.086], [3.077, 7.701, -7.083], [3.076, 1.546, -7.082], [0.006, 7.696, -7.073], [4.616, 4.62, -5.993], [1.538, 4.618, -5.993], [4.617, 1.541, -5.992], [1.536, 1.545, -5.992], [4.618, 7.698, -5.99], [1.543, 7.696, -5.985], [1.538, 3.081, -4.9], [1.54, 6.156, -4.899], [1.539, 0.003, -4.901], [4.618, 3.08, -4.902], [4.617, 6.158, -4.901], [4.618, 0.002, -4.901], [3.079, 0.0, -3.81], [3.079, 3.079, -3.81], [3.079, 6.157, -3.81], [6.157, 0.0, -3.81], [6.157, 3.079, -3.81], [6.157, 6.157, -3.81], [3.079, 1.539, -2.721], [3.079, 4.618, -2.721], [3.079, 7.696, -2.721], [6.157, 1.539, -2.721], [6.157, 4.618, -2.721], [6.157, 7.696, -2.721], [4.618, 7.696, -1.633], [4.618, 1.539, -1.633], [4.618, 4.618, -1.633], [1.539, 7.696, -1.633], [1.539, 1.539, -1.633], [1.539, 4.618, -1.633], [4.618, 0.0, -0.544], [4.618, 3.079, -0.544], [4.618, 6.157, -0.544], [1.539, 0.0, -0.544], [1.539, 3.079, -0.544], [1.539, 6.157, -0.544], [0.0, 6.157, 0.544], [0.0, 0.0, 0.544], [0.0, 3.079, 0.544], [3.079, 6.157, 0.544], [3.079, 0.0, 0.544], [3.079, 3.079, 0.544], [0.0, 7.696, 1.633], [0.0, 1.539, 1.633], [0.0, 4.618, 1.633], [3.079, 7.696, 1.633], [3.079, 1.539, 1.633], [3.079, 4.618, 1.633], [1.539, 4.618, 2.721], [1.539, 7.696, 2.721], [1.539, 1.539, 2.721], [4.618, 4.618, 2.721], [4.618, 7.696, 2.721], [4.618, 1.539, 2.721], [1.539, 6.157, 3.81], [1.539, 0.0, 3.81], [1.539, 3.079, 3.81], [4.618, 6.157, 3.81], [4.618, 0.0, 3.81], [4.618, 3.079, 3.81], [3.079, 3.078, 4.9], [3.079, 6.154, 4.901], [3.079, -0.001, 4.901], [6.158, 3.078, 4.897], [6.157, 6.153, 4.899], [6.157, -0.001, 4.9], [6.157, 1.542, 5.987], [6.157, 7.692, 5.988], [0.001, 4.613, 5.99], [3.08, 1.54, 5.991], [3.077, 7.692, 5.991], [3.08, 4.615, 5.994], [1.538, 1.542, 7.076], [4.619, 7.69, 7.076], [4.621, 1.543, 7.081], [1.537, 7.687, 7.081], [1.537, 4.616, 7.084], [4.622, 4.606, 7.084], [1.532, -0.002, 8.155], [4.623, 0.0, 8.159], [4.618, 6.147, 8.164], [1.546, 3.079, 8.174], [1.53, 6.15, 8.187], [4.627, 3.073, 8.194], [3.074, 0.009, 9.226], [0.002, -0.001, 9.253], [3.09, 6.135, 9.256], [6.134, 6.151, 9.276], [3.073, 3.076, 9.279], [0.025, 3.069, 9.283], [3.065, 7.697, 10.282], [3.083, 1.528, 10.344], [0.042, 1.518, 10.363], [6.118, 7.704, 10.366], [0.001, 4.615, 10.368], [3.087, 4.611, 10.388], [1.551, 7.616, 11.402], [4.539, 7.889, 11.431], [4.641, 1.551, 11.453], [1.538, 4.771, 11.5], [1.579, 1.364, 11.516], [4.636, 4.459, 11.519], [4.379, 0.178, 13.168], [1.495, 6.287, 13.191], [1.96, 8.811, 13.196], [4.829, 2.911, 13.198], [0.962, 3.662, 13.328], [3.8, 7.038, 13.34], [5.434, 5.385, 13.395], [2.647, 2.004, 13.388], [3.153, 4.572, 13.405], [0.333, 1.254, 13.446], [6.0, 7.853, 13.663], [4.096, 1.707, 15.292], [3.505, 8.454, 15.307], [0.729, 5.081, 15.334], [1.309, 7.59, 15.367], [2.947, 5.918, 15.372], [4.626, 4.227, 15.368], [1.836, 0.885, 15.376], [0.14, 2.584, 15.388], [2.391, 3.385, 15.387], [5.745, 0.041, 15.41], [5.173, 6.738, 15.452], [0.49, 6.447, 17.372], [4.387, 5.584, 17.401], [2.161, 4.766, 17.369], [1.048, 8.968, 17.37], [4.959, 8.136, 17.393], [2.741, 7.291, 17.356], [1.601, 2.249, 17.374], [5.52, 1.423, 17.384], [3.291, 0.575, 17.331], [6.084, 3.939, 17.356], [3.844, 3.082, 17.353], [0.258, 7.824, 19.365], [4.18, 6.968, 19.361], [1.942, 6.147, 19.356], [0.82, 1.106, 19.361], [4.737, 0.276, 19.359], [2.504, 8.662, 19.343], [1.385, 3.62, 19.354], [5.3, 2.795, 19.361], [3.06, 1.944, 19.357], [5.858, 5.285, 19.353], [3.609, 4.45, 19.386], [6.188, -0.026, 21.351], [3.959, 8.344, 21.319], [1.704, 7.531, 21.354], [0.608, 2.48, 21.34], [4.515, 1.656, 21.349], [2.268, 0.789, 21.348], [1.167, 4.994, 21.335], [5.067, 4.15, 21.374], [2.831, 3.304, 21.386], [5.636, 6.634, 21.326], [3.392, 5.837, 21.367]]}, "structure_relaxed_in_r2scan": {"lattice_angstrom": [[6.157, 0.0, 0.0], [0.0, 9.236, 0.0], [0.712, -3.112, 37.684]], "species": ["Ni", "Ni", "Ni", "Ni", "Ni", "Ni", "Ni", "Ni", "Ni", "Ni", "Ni", "Si", "Ni", "Ni", "Ni", "Ni", "Ni", "Ni", "Ni", "Ni", "Ni", "Ni", "Si", "Si", "Si", "Si", "Si", "Si", "C", "C", "C", "C", "C", "C", "Si", "Si", "Si", "Si", "Si", "Si", "C", "C", "C", "C", "C", "C", "Si", "Si", "Si", "Si", "Si", "Si", "C", "C", "C", "C", "C", "C", "Si", "Si", "Si", "Si", "Si", "Si", "C", "C", "C", "C", "C", "C", "Si", "Si", "Si", "Si", "Si", "Si", "C", "C", "C", "C", "C", "C", "Si", "Si", "Si", "Si", "Si", "Si", "C", "C", "C", "C", "C", "C", "Si", "Si", "Si", "Si", "Si", "Si", "C", "C", "C", "C", "C", "C", "Si", "Si", "Si", "Si", "Si", "Si", "C", "C", "C", "C", "C", "C", "Si", "Si", "Si", "Si", "Si", "Si", "C", "C", "C", "C", "C", "C", "Si", "Si", "Si", "Si", "Si", "Si", "C", "C", "C", "C", "C", "C", "Si", "Si", "Si", "Si", "Si", "Si", "Ni", "Ni", "Ni", "Ni", "Ni", "Ni", "Ni", "Ni", "Ni", "Ni", "Si", "Ni", "Ni", "Ni", "Ni", "Ni", "Ni", "Ni", "Ni", "Ni", "Ni", "Ni", "Ni", "Ni", "Ni", "Ni", "Ni", "Ni", "Ni", "Ni", "Ni", "Ni", "Ni", "Ni", "Ni", "Ni", "Ni", "Ni", "Ni", "Ni", "Ni", "Ni", "Ni", "Ni", "Ni", "Ni", "Ni", "Ni", "Ni", "Ni", "Ni", "Ni", "Ni", "Ni", "Ni"], "cartesian_positions_angstrom": [[4.585, 1.915, -14.37], [5.716, 7.025, -14.345], [2.893, 3.649, -14.343], [2.319, 1.14, -14.328], [1.778, 7.86, -14.296], [5.118, 4.541, -14.305], [0.103, 0.291, -14.285], [1.219, 5.295, -14.258], [0.64, 2.839, -14.242], [3.437, 6.204, -14.221], [4.015, 8.688, -14.232], [4.359, 3.227, -12.577], [1.039, 6.685, -12.314], [1.558, 0.037, -12.33], [4.918, 6.003, -12.342], [2.101, 2.528, -12.314], [3.763, 0.901, -12.224], [5.52, 8.368, -12.239], [0.268, 4.25, -12.12], [3.201, 7.617, -12.109], [6.011, 1.674, -12.125], [2.848, 4.882, -12.106], [4.632, 4.66, -10.429], [1.659, 7.711, -10.4], [1.409, 1.539, -10.396], [4.542, 7.699, -10.346], [1.538, 4.618, -10.343], [4.73, 1.505, -10.312], [4.603, 3.094, -9.293], [1.537, 9.239, -9.271], [1.541, 6.171, -9.257], [4.632, 6.162, -9.251], [1.539, 3.072, -9.254], [4.622, 9.222, -9.216], [3.077, 3.077, -8.18], [6.149, 3.087, -8.179], [0.009, 6.167, -8.166], [3.082, 6.156, -8.166], [3.071, 0.01, -8.159], [0.01, 9.224, -8.153], [6.155, 1.544, -7.087], [3.079, 4.615, -7.085], [6.157, 4.621, -7.085], [3.078, 7.698, -7.08], [3.079, 1.546, -7.079], [0.005, 7.694, -7.068], [4.618, 4.619, -5.993], [1.54, 4.617, -5.993], [4.618, 1.54, -5.99], [1.538, 1.545, -5.991], [4.618, 7.698, -5.987], [1.543, 7.695, -5.984], [1.539, 3.081, -4.9], [1.54, 6.155, -4.899], [1.54, 0.002, -4.902], [4.618, 3.079, -4.902], [4.617, 6.157, -4.901], [4.618, 0.002, -4.9], [3.079, 0.0, -3.81], [3.079, 3.079, -3.81], [3.079, 6.157, -3.81], [6.157, 0.0, -3.81], [6.157, 3.079, -3.81], [6.157, 6.157, -3.81], [3.079, 1.539, -2.721], [3.079, 4.618, -2.721], [3.079, 7.696, -2.721], [6.157, 1.539, -2.721], [6.157, 4.618, -2.721], [6.157, 7.696, -2.721], [4.618, 7.696, -1.633], [4.618, 1.539, -1.633], [4.618, 4.618, -1.633], [1.539, 7.696, -1.633], [1.539, 1.539, -1.633], [1.539, 4.618, -1.633], [4.618, 0.0, -0.544], [4.618, 3.079, -0.544], [4.618, 6.157, -0.544], [1.539, 0.0, -0.544], [1.539, 3.079, -0.544], [1.539, 6.157, -0.544], [0.0, 6.157, 0.544], [0.0, 0.0, 0.544], [0.0, 3.079, 0.544], [3.079, 6.157, 0.544], [3.079, 0.0, 0.544], [3.079, 3.079, 0.544], [0.0, 7.696, 1.633], [0.0, 1.539, 1.633], [0.0, 4.618, 1.633], [3.079, 7.696, 1.633], [3.079, 1.539, 1.633], [3.079, 4.618, 1.633], [1.539, 4.618, 2.721], [1.539, 7.696, 2.721], [1.539, 1.539, 2.721], [4.618, 4.618, 2.721], [4.618, 7.696, 2.721], [4.618, 1.539, 2.721], [1.539, 6.157, 3.81], [1.539, 0.0, 3.81], [1.539, 3.079, 3.81], [4.618, 6.157, 3.81], [4.618, 0.0, 3.81], [4.618, 3.079, 3.81], [3.078, 3.079, 4.9], [3.079, 6.154, 4.901], [3.078, -0.0, 4.901], [6.158, 3.079, 4.897], [6.157, 6.154, 4.899], [6.157, -0.0, 4.9], [6.156, 1.543, 5.985], [6.157, 7.692, 5.986], [0.0, 4.614, 5.987], [3.079, 1.541, 5.989], [3.077, 7.693, 5.989], [3.079, 4.616, 5.993], [1.537, 1.544, 7.074], [4.619, 7.693, 7.074], [4.621, 1.545, 7.079], [1.537, 7.688, 7.079], [1.536, 4.618, 7.083], [4.622, 4.607, 7.082], [1.531, -0.0, 8.15], [4.621, 0.003, 8.154], [4.619, 6.149, 8.156], [1.543, 3.08, 8.167], [1.531, 6.152, 8.182], [4.624, 3.074, 8.189], [3.072, 0.011, 9.218], [0.0, 0.0, 9.248], [3.094, 6.138, 9.246], [6.132, 6.154, 9.269], [3.069, 3.077, 9.27], [0.024, 3.072, 9.274], [3.071, 7.698, 10.268], [3.076, 1.53, 10.334], [0.036, 1.521, 10.353], [6.12, 7.706, 10.36], [0.001, 4.617, 10.356], [3.089, 4.615, 10.373], [1.559, 7.625, 11.384], [4.54, 7.888, 11.419], [4.632, 1.544, 11.443], [1.539, 4.77, 11.483], [1.569, 1.37, 11.492], [4.633, 4.458, 11.495], [4.399, 0.168, 13.172], [1.51, 6.293, 13.189], [1.955, 8.81, 13.199], [4.838, 2.917, 13.199], [0.996, 3.645, 13.324], [3.821, 7.031, 13.343], [5.444, 5.37, 13.391], [2.665, 1.981, 13.38], [3.165, 4.568, 13.418], [0.347, 1.254, 13.464], [6.008, 7.834, 13.66], [4.144, 1.686, 15.291], [3.558, 8.431, 15.326], [0.785, 5.053, 15.324], [1.353, 7.572, 15.376], [3.004, 5.903, 15.391], [4.678, 4.212, 15.377], [1.887, 0.878, 15.377], [0.2, 2.569, 15.403], [2.454, 3.369, 15.393], [5.802, 0.028, 15.421], [5.228, 6.708, 15.467], [0.518, 6.439, 17.381], [4.417, 5.58, 17.423], [2.186, 4.76, 17.381], [1.082, 8.958, 17.383], [4.989, 8.131, 17.403], [2.769, 7.279, 17.38], [1.627, 2.248, 17.387], [5.554, 1.416, 17.399], [3.32, 0.57, 17.341], [6.107, 3.936, 17.369], [3.873, 3.075, 17.365], [0.247, 7.836, 19.385], [4.163, 6.982, 19.388], [1.925, 6.156, 19.378], [0.803, 1.111, 19.385], [4.719, 0.282, 19.375], [2.489, 8.671, 19.365], [1.366, 3.627, 19.372], [5.283, 2.799, 19.383], [3.043, 1.954, 19.373], [5.846, 5.301, 19.378], [3.595, 4.462, 19.409], [6.121, 0.001, 21.387], [3.889, 8.378, 21.352], [1.634, 7.556, 21.387], [0.54, 2.507, 21.371], [4.438, 1.68, 21.375], [2.197, 0.818, 21.371], [1.098, 5.022, 21.363], [5.003, 4.176, 21.399], [2.768, 3.335, 21.417], [5.565, 6.671, 21.361], [3.333, 5.862, 21.403]]}}, {"contact_face": "(111)", "contact_strains_percent": [0.1, -3.6], "area_angstrom2": 75.8, "formula": "C72Ni105Si81", "electron_barrier_eV": 0.48, "hole_barrier_eV": 1.74, "interface_energy_J_per_m2": 1.1, "rough_electron_barriers_at_the_semiconductors_upper_and_lower_faces_from_the_field_in_its_middle_eV": [0.37, 0.59], "k_mesh": [4, 4, 1], "largest_force_eV_per_angstrom": 0.057, "relaxation_settled": true, "thickest_mixed_layer_angstrom": 2.0, "contact_atoms": 105, "contact_atoms_over_3.6_angstrom_from_the_semiconductors": 69, "structure_from_the_learned_potential": {"lattice_angstrom": [[6.157, 6.157, 0.0], [-6.157, 6.157, 0.0], [3.388, 0.733, 35.635]], "species": ["Ni", "Ni", "Ni", "Ni", "Ni", "Ni", "Ni", "Ni", "Ni", "Ni", "Ni", "Ni", "Ni", "Ni", "Ni", "Ni", "Ni", "Ni", "Ni", "Ni", "Ni", "Ni", "Ni", "Ni", "Ni", "Ni", "Ni", "Ni", "Ni", "Ni", "Si", "Si", "Si", "Si", "Si", "Si", "Si", "Si", "C", "C", "C", "C", "C", "C", "C", "C", "Si", "Si", "Si", "Si", "Si", "Si", "Si", "Si", "C", "C", "C", "C", "C", "C", "C", "C", "Si", "Si", "Si", "Si", "Si", "Si", "Si", "Si", "C", "C", "C", "C", "C", "C", "C", "C", "Si", "Si", "Si", "Si", "Si", "Si", "Si", "Si", "C", "C", "C", "C", "C", "C", "C", "C", "Si", "Si", "Si", "Si", "Si", "Si", "Si", "Si", "C", "C", "C", "C", "C", "C", "C", "C", "Si", "Si", "Si", "Si", "Si", "Si", "Si", "Si", "C", "C", "C", "C", "C", "C", "C", "C", "Si", "Si", "Si", "Si", "Si", "Si", "Si", "Si", "C", "C", "C", "C", "C", "C", "C", "C", "Si", "Si", "Si", "Si", "Si", "Si", "Si", "Si", "C", "C", "C", "C", "C", "C", "C", "C", "Si", "Si", "Si", "Si", "Si", "Si", "Si", "Si", "C", "C", "C", "C", "C", "C", "C", "C", "Si", "Si", "Si", "Si", "Si", "Si", "Si", "Si", "Ni", "Ni", "Ni", "Ni", "Ni", "Ni", "Ni", "Ni", "Ni", "Ni", "Ni", "Ni", "Ni", "Ni", "Ni", "Si", "Ni", "Ni", "Ni", "Ni", "Ni", "Ni", "Ni", "Ni", "Ni", "Ni", "Ni", "Ni", "Ni", "Ni", "Ni", "Ni", "Ni", "Ni", "Ni", "Ni", "Ni", "Ni", "Ni", "Ni", "Ni", "Ni", "Ni", "Ni", "Ni", "Ni", "Ni", "Ni", "Ni", "Ni", "Ni", "Ni", "Ni", "Ni", "Ni", "Ni", "Ni", "Ni", "Ni", "Ni", "Ni", "Ni", "Ni", "Ni", "Ni", "Ni", "Ni", "Ni", "Ni", "Ni", "Ni", "Ni", "Ni", "Ni", "Ni", "Ni"], "cartesian_positions_angstrom": [[-0.002, 3.972, -14.384], [2.457, 8.125, -14.313], [-0.003, 12.213, -14.314], [-2.461, 8.124, -14.315], [-0.002, 8.141, -14.301], [2.458, 3.997, -14.314], [-2.462, 3.998, -14.31], [-3.656, 6.058, -14.298], [3.652, 6.057, -14.299], [-1.208, 6.088, -14.289], [1.206, 6.088, -14.289], [-1.232, 1.956, -14.287], [1.227, 1.956, -14.287], [-1.246, 10.212, -14.241], [1.241, 10.212, -14.238], [1.143, 4.626, -12.416], [-1.145, 4.627, -12.413], [4.896, 6.619, -12.351], [-4.9, 6.619, -12.351], [1.255, 8.799, -12.33], [-1.258, 8.798, -12.331], [-2.441, 6.729, -12.23], [-2.446, 2.55, -12.225], [2.44, 6.729, -12.226], [2.445, 2.549, -12.223], [3.527, 4.642, -12.142], [-3.529, 4.643, -12.14], [-0.002, 10.796, -12.086], [-0.0, 6.786, -12.043], [-0.001, 2.48, -12.037], [-1.464, 1.588, -10.403], [1.463, 1.586, -10.403], [-1.46, 7.659, -10.394], [1.796, 4.62, -10.401], [-1.802, 4.619, -10.401], [1.458, 7.659, -10.393], [-1.425, 10.78, -10.35], [1.422, 10.78, -10.35], [-1.567, 6.135, -9.266], [4.638, 6.192, -9.264], [1.566, 6.135, -9.265], [-4.639, 6.191, -9.263], [1.568, 3.106, -9.265], [-1.568, 3.107, -9.265], [-1.518, 9.213, -9.261], [1.518, 9.213, -9.26], [-0.0, 6.131, -8.19], [-0.0, 3.11, -8.19], [-3.099, 6.17, -8.171], [3.099, 6.17, -8.171], [-3.059, 9.231, -8.17], [3.058, 9.231, -8.17], [-0.0, 0.025, -8.157], [-0.001, 9.22, -8.154], [3.09, 4.622, -7.088], [-3.092, 4.622, -7.088], [-0.001, 1.568, -7.086], [-0.001, 7.675, -7.087], [-0.001, 10.78, -7.084], [-3.079, 7.7, -7.077], [3.078, 7.7, -7.077], [-0.0, 4.621, -7.079], [1.545, 4.62, -5.994], [-1.546, 4.62, -5.994], [1.537, 1.549, -5.99], [-1.538, 1.549, -5.99], [-1.538, 7.691, -5.99], [1.537, 7.69, -5.99], [-1.536, 10.777, -5.988], [1.535, 10.777, -5.988], [-1.541, 3.084, -4.899], [-1.541, 6.156, -4.899], [-4.62, 6.162, -4.901], [1.54, 3.084, -4.899], [1.54, 6.155, -4.899], [1.537, 9.235, -4.902], [-1.538, 9.234, -4.902], [4.619, 6.162, -4.901], [0.0, 0.0, -3.81], [0.0, 3.079, -3.81], [-3.079, 3.079, -3.81], [-3.079, 6.157, -3.81], [3.079, 3.079, -3.81], [3.079, 6.157, -3.81], [0.0, 6.157, -3.81], [0.0, 9.236, -3.81], [0.0, 1.539, -2.721], [0.0, 4.618, -2.721], [-3.079, 4.618, -2.721], [-3.079, 7.696, -2.721], [3.079, 4.618, -2.721], [3.079, 7.696, -2.721], [0.0, 7.696, -2.721], [0.0, 10.775, -2.721], [1.539, 10.775, -1.633], [1.539, 1.539, -1.633], [4.618, 7.696, -1.633], [-1.539, 4.618, -1.633], [-1.539, 7.696, -1.633], [4.618, 4.618, -1.633], [1.539, 4.618, -1.633], [1.539, 7.696, -1.633], [-4.618, 6.157, -0.544], [1.539, 3.079, -0.544], [-1.539, 3.079, -0.544], [-1.539, 6.157, -0.544], [-1.539, 9.236, -0.544], [4.618, 6.157, -0.544], [1.539, 6.157, -0.544], [1.539, 9.236, -0.544], [-3.079, 3.079, 0.544], [-3.079, 6.157, 0.544], [0.0, 0.0, 0.544], [0.0, 3.079, 0.544], [0.0, 6.157, 0.544], [0.0, 9.236, 0.544], [3.079, 3.079, 0.544], [3.079, 6.157, 0.544], [-3.079, 4.618, 1.633], [-3.079, 7.696, 1.633], [0.0, 1.539, 1.633], [0.0, 4.618, 1.633], [0.0, 7.696, 1.633], [0.0, 10.775, 1.633], [3.079, 4.618, 1.633], [3.079, 7.696, 1.633], [4.618, 7.696, 2.721], [-1.539, 4.618, 2.721], [-4.618, 4.618, 2.721], [1.539, 1.539, 2.721], [1.539, 4.618, 2.721], [1.539, 7.696, 2.721], [-1.539, 7.696, 2.721], [4.618, 4.618, 2.721], [-1.539, 3.079, 3.81], [-1.539, 6.157, 3.81], [-4.618, 6.157, 3.81], [1.539, 3.079, 3.81], [1.539, 6.157, 3.81], [1.539, 9.236, 3.81], [-1.539, 9.236, 3.81], [4.618, 6.157, 3.81], [-0.002, -0.008, 4.9], [0.001, 3.079, 4.899], [-3.079, 3.079, 4.899], [-3.08, 6.156, 4.894], [3.079, 3.08, 4.9], [3.082, 6.15, 4.9], [0.002, 6.156, 4.894], [-0.0, 9.237, 4.9], [-3.077, 7.69, 5.982], [-0.002, 7.689, 5.981], [-0.005, 1.538, 5.987], [3.083, 7.695, 5.987], [0.009, 4.623, 5.998], [-0.004, 10.772, 6.004], [-3.089, 4.622, 5.998], [3.082, 4.615, 6.003], [-4.618, 7.684, 7.059], [-1.539, 4.634, 7.052], [-1.539, 7.701, 7.067], [1.54, 7.683, 7.058], [4.618, 7.683, 7.076], [-1.539, 10.763, 7.107], [-4.627, 4.618, 7.103], [1.549, 4.619, 7.101], [1.521, 9.219, 8.151], [1.559, 3.062, 8.15], [-1.54, 3.072, 8.164], [-4.643, 6.159, 8.185], [-1.541, 6.2, 8.184], [-1.538, 9.212, 8.185], [4.618, 6.147, 8.184], [1.564, 6.158, 8.184], [0.059, 2.863, 9.262], [3.022, 9.021, 9.263], [0.008, 9.056, 9.295], [-3.083, 9.058, 9.295], [-3.141, 6.372, 9.311], [0.062, 6.378, 9.31], [3.109, 6.3, 9.329], [-0.031, 0.142, 9.33], [-1.536, 4.585, 9.54], [-3.925, 7.752, 11.043], [0.85, 7.752, 11.045], [-0.274, 1.582, 11.067], [3.353, 7.739, 11.066], [4.619, 5.692, 11.169], [-1.538, 7.777, 11.175], [0.885, 3.653, 11.222], [2.195, 9.811, 11.223], [2.116, 5.675, 11.258], [-5.193, 5.676, 11.261], [-0.294, 9.867, 11.279], [3.375, 3.709, 11.279], [-2.749, 5.656, 11.355], [-0.326, 5.657, 11.353], [-1.538, 3.573, 11.52], [0.932, 2.192, 13.19], [2.148, 8.35, 13.189], [-1.539, 2.151, 13.231], [-0.3, 8.378, 13.235], [-2.776, 8.378, 13.235], [3.383, 6.302, 13.229], [5.854, 6.302, 13.232], [-4.0, 6.335, 13.282], [0.923, 6.334, 13.278], [-1.537, 10.431, 13.29], [2.131, 4.268, 13.294], [0.949, 10.426, 13.298], [-1.539, 6.343, 13.331], [-0.307, 4.256, 13.342], [-2.772, 4.257, 13.345], [-5.247, 6.953, 15.269], [-0.3, 11.053, 15.294], [-1.538, 9.0, 15.274], [-2.778, 6.961, 15.306], [-0.316, 2.832, 15.284], [4.617, 6.93, 15.268], [3.38, 4.895, 15.289], [2.14, 2.84, 15.264], [-1.541, 4.905, 15.337], [-2.768, 2.832, 15.285], [2.167, 6.952, 15.264], [0.924, 4.908, 15.321], [-4.004, 4.909, 15.329], [0.939, 8.998, 15.267], [-0.3, 6.961, 15.304], [-0.318, 1.424, 17.296], [4.617, 5.524, 17.296], [3.382, 3.472, 17.282], [-4.014, 7.588, 17.3], [-1.545, 3.483, 17.315], [3.391, 7.58, 17.293], [2.16, 5.534, 17.304], [0.912, 3.477, 17.295], [-2.774, 5.542, 17.335], [2.161, 9.64, 17.309], [0.936, 7.586, 17.298], [-0.305, 5.54, 17.328], [-5.24, 5.537, 17.318], [-0.297, 9.63, 17.289], [-1.538, 7.589, 17.309], [-1.547, 2.067, 19.313], [3.388, 6.164, 19.31], [2.144, 4.101, 19.286], [0.913, 2.061, 19.315], [-2.771, 4.132, 19.353], [2.165, 8.224, 19.311], [0.938, 6.168, 19.323], [-0.317, 4.12, 19.329], [-4.012, 6.174, 19.328], [0.932, 10.276, 19.323], [-0.298, 8.218, 19.316], [-1.533, 6.174, 19.332], [5.836, 6.166, 19.318], [-1.53, 10.255, 19.282], [-2.773, 8.221, 19.32]]}, "structure_relaxed_in_r2scan": {"lattice_angstrom": [[6.157, 6.157, 0.0], [-6.157, 6.157, 0.0], [3.388, 0.785, 35.71]], "species": ["Ni", "Ni", "Ni", "Ni", "Ni", "Ni", "Ni", "Ni", "Ni", "Ni", "Ni", "Ni", "Ni", "Ni", "Ni", "Ni", "Ni", "Ni", "Ni", "Ni", "Ni", "Ni", "Ni", "Ni", "Ni", "Ni", "Ni", "Ni", "Ni", "Ni", "Si", "Si", "Si", "Si", "Si", "Si", "Si", "Si", "C", "C", "C", "C", "C", "C", "C", "C", "Si", "Si", "Si", "Si", "Si", "Si", "Si", "Si", "C", "C", "C", "C", "C", "C", "C", "C", "Si", "Si", "Si", "Si", "Si", "Si", "Si", "Si", "C", "C", "C", "C", "C", "C", "C", "C", "Si", "Si", "Si", "Si", "Si", "Si", "Si", "Si", "C", "C", "C", "C", "C", "C", "C", "C", "Si", "Si", "Si", "Si", "Si", "Si", "Si", "Si", "C", "C", "C", "C", "C", "C", "C", "C", "Si", "Si", "Si", "Si", "Si", "Si", "Si", "Si", "C", "C", "C", "C", "C", "C", "C", "C", "Si", "Si", "Si", "Si", "Si", "Si", "Si", "Si", "C", "C", "C", "C", "C", "C", "C", "C", "Si", "Si", "Si", "Si", "Si", "Si", "Si", "Si", "C", "C", "C", "C", "C", "C", "C", "C", "Si", "Si", "Si", "Si", "Si", "Si", "Si", "Si", "C", "C", "C", "C", "C", "C", "C", "C", "Si", "Si", "Si", "Si", "Si", "Si", "Si", "Si", "Ni", "Ni", "Ni", "Ni", "Ni", "Ni", "Ni", "Ni", "Ni", "Ni", "Ni", "Ni", "Ni", "Ni", "Ni", "Si", "Ni", "Ni", "Ni", "Ni", "Ni", "Ni", "Ni", "Ni", "Ni", "Ni", "Ni", "Ni", "Ni", "Ni", "Ni", "Ni", "Ni", "Ni", "Ni", "Ni", "Ni", "Ni", "Ni", "Ni", "Ni", "Ni", "Ni", "Ni", "Ni", "Ni", "Ni", "Ni", "Ni", "Ni", "Ni", "Ni", "Ni", "Ni", "Ni", "Ni", "Ni", "Ni", "Ni", "Ni", "Ni", "Ni", "Ni", "Ni", "Ni", "Ni", "Ni", "Ni", "Ni", "Ni", "Ni", "Ni", "Ni", "Ni", "Ni", "Ni"], "cartesian_positions_angstrom": [[0.0, 3.979, -14.392], [2.455, 8.122, -14.342], [-0.002, 12.215, -14.346], [-2.456, 8.123, -14.343], [-0.0, 8.134, -14.339], [2.449, 4.0, -14.336], [-2.451, 4.001, -14.332], [-3.669, 6.063, -14.325], [3.667, 6.062, -14.324], [-1.218, 6.091, -14.3], [1.217, 6.09, -14.3], [-1.234, 1.954, -14.311], [1.232, 1.954, -14.312], [-1.246, 10.203, -14.267], [1.244, 10.204, -14.266], [1.151, 4.618, -12.41], [-1.15, 4.62, -12.408], [4.904, 6.63, -12.367], [-4.905, 6.629, -12.367], [1.249, 8.787, -12.352], [-1.25, 8.787, -12.352], [-2.446, 6.725, -12.235], [-2.448, 2.548, -12.241], [2.447, 6.726, -12.231], [2.447, 2.548, -12.244], [3.543, 4.634, -12.174], [-3.544, 4.634, -12.172], [-0.0, 10.79, -12.096], [0.001, 6.787, -12.047], [-0.001, 2.476, -12.047], [-1.474, 1.58, -10.379], [1.472, 1.58, -10.38], [-1.475, 7.66, -10.371], [1.803, 4.622, -10.381], [-1.809, 4.621, -10.381], [1.475, 7.661, -10.369], [-1.43, 10.779, -10.338], [1.431, 10.778, -10.337], [-1.568, 6.136, -9.247], [4.636, 6.187, -9.249], [1.566, 6.136, -9.246], [-4.637, 6.187, -9.249], [1.568, 3.104, -9.251], [-1.57, 3.104, -9.25], [-1.52, 9.212, -9.247], [1.519, 9.212, -9.245], [-0.001, 6.13, -8.178], [-0.001, 3.108, -8.182], [-3.099, 6.169, -8.158], [3.098, 6.168, -8.158], [-3.059, 9.228, -8.158], [3.058, 9.228, -8.157], [-0.0, 0.024, -8.151], [-0.001, 9.217, -8.148], [3.09, 4.619, -7.078], [-3.091, 4.62, -7.077], [-0.0, 1.565, -7.079], [-0.0, 7.675, -7.077], [-0.0, 10.777, -7.078], [-3.079, 7.698, -7.066], [3.078, 7.698, -7.066], [-0.0, 4.618, -7.071], [1.545, 4.618, -5.99], [-1.545, 4.619, -5.99], [1.537, 1.548, -5.986], [-1.537, 1.548, -5.986], [-1.538, 7.69, -5.986], [1.537, 7.69, -5.986], [-1.535, 10.776, -5.986], [1.535, 10.776, -5.986], [-1.541, 3.082, -4.896], [-1.541, 6.154, -4.896], [-4.62, 6.16, -4.898], [1.541, 3.082, -4.896], [1.541, 6.154, -4.896], [1.537, 9.234, -4.898], [-1.537, 9.234, -4.898], [4.62, 6.16, -4.898], [0.0, 0.0, -3.81], [0.0, 3.079, -3.81], [-3.079, 3.079, -3.81], [-3.079, 6.157, -3.81], [3.079, 3.079, -3.81], [3.079, 6.157, -3.81], [0.0, 6.157, -3.81], [0.0, 9.236, -3.81], [0.0, 1.539, -2.721], [0.0, 4.618, -2.721], [-3.079, 4.618, -2.721], [-3.079, 7.696, -2.721], [3.079, 4.618, -2.721], [3.079, 7.696, -2.721], [0.0, 7.696, -2.721], [0.0, 10.775, -2.721], [1.539, 10.775, -1.633], [1.539, 1.539, -1.633], [4.618, 7.696, -1.633], [-1.539, 4.618, -1.633], [-1.539, 7.696, -1.633], [4.618, 4.618, -1.633], [1.539, 4.618, -1.633], [1.539, 7.696, -1.633], [-4.618, 6.157, -0.544], [1.539, 3.079, -0.544], [-1.539, 3.079, -0.544], [-1.539, 6.157, -0.544], [-1.539, 9.236, -0.544], [4.618, 6.157, -0.544], [1.539, 6.157, -0.544], [1.539, 9.236, -0.544], [-3.079, 3.079, 0.544], [-3.079, 6.157, 0.544], [0.0, 0.0, 0.544], [0.0, 3.079, 0.544], [0.0, 6.157, 0.544], [0.0, 9.236, 0.544], [3.079, 3.079, 0.544], [3.079, 6.157, 0.544], [-3.079, 4.618, 1.633], [-3.079, 7.696, 1.633], [0.0, 1.539, 1.633], [0.0, 4.618, 1.633], [0.0, 7.696, 1.633], [0.0, 10.775, 1.633], [3.079, 4.618, 1.633], [3.079, 7.696, 1.633], [4.618, 7.696, 2.721], [-1.539, 4.618, 2.721], [-4.618, 4.618, 2.721], [1.539, 1.539, 2.721], [1.539, 4.618, 2.721], [1.539, 7.696, 2.721], [-1.539, 7.696, 2.721], [4.618, 4.618, 2.721], [-1.539, 3.079, 3.81], [-1.539, 6.157, 3.81], [-4.618, 6.157, 3.81], [1.539, 3.079, 3.81], [1.539, 6.157, 3.81], [1.539, 9.236, 3.81], [-1.539, 9.236, 3.81], [4.618, 6.157, 3.81], [-0.004, -0.007, 4.899], [-0.0, 3.08, 4.897], [-3.078, 3.08, 4.897], [-3.079, 6.155, 4.892], [3.079, 3.081, 4.898], [3.082, 6.15, 4.899], [0.001, 6.156, 4.892], [-0.001, 9.238, 4.898], [-3.076, 7.69, 5.972], [-0.003, 7.69, 5.973], [-0.007, 1.539, 5.979], [3.086, 7.696, 5.979], [0.007, 4.623, 5.993], [-0.005, 10.771, 5.995], [-3.086, 4.623, 5.993], [3.084, 4.614, 5.995], [-4.619, 7.687, 7.044], [-1.54, 4.632, 7.044], [-1.54, 7.702, 7.057], [1.541, 7.686, 7.044], [4.618, 7.68, 7.072], [-1.539, 10.761, 7.098], [-4.628, 4.62, 7.09], [1.549, 4.62, 7.09], [1.519, 9.22, 8.132], [1.56, 3.063, 8.132], [-1.539, 3.063, 8.155], [-4.648, 6.164, 8.161], [-1.54, 6.205, 8.174], [-1.539, 9.207, 8.172], [4.618, 6.142, 8.169], [1.57, 6.164, 8.161], [0.064, 2.872, 9.254], [3.014, 9.028, 9.254], [0.011, 9.08, 9.281], [-3.089, 9.081, 9.282], [-3.155, 6.36, 9.298], [0.076, 6.362, 9.298], [3.109, 6.288, 9.311], [-0.03, 0.129, 9.311], [-1.54, 4.595, 9.494], [-3.916, 7.742, 11.011], [0.84, 7.742, 11.013], [-0.278, 1.577, 11.058], [3.356, 7.734, 11.06], [4.618, 5.7, 11.205], [-1.538, 7.757, 11.186], [0.898, 3.638, 11.245], [2.181, 9.796, 11.244], [2.129, 5.67, 11.251], [-5.208, 5.671, 11.253], [-0.298, 9.857, 11.288], [3.379, 3.7, 11.289], [-2.761, 5.637, 11.341], [-0.318, 5.636, 11.34], [-1.54, 3.572, 11.497], [0.947, 2.184, 13.197], [2.132, 8.341, 13.197], [-1.54, 2.153, 13.239], [-0.311, 8.362, 13.238], [-2.765, 8.362, 13.237], [3.385, 6.296, 13.248], [5.852, 6.298, 13.25], [-4.007, 6.313, 13.281], [0.929, 6.312, 13.277], [-1.539, 10.421, 13.305], [2.137, 4.254, 13.312], [0.942, 10.412, 13.313], [-1.539, 6.325, 13.326], [-0.302, 4.247, 13.355], [-2.777, 4.249, 13.355], [-5.243, 6.956, 15.28], [-0.303, 11.057, 15.313], [-1.537, 9.001, 15.289], [-2.778, 6.954, 15.306], [-0.315, 2.83, 15.302], [4.618, 6.94, 15.296], [3.384, 4.9, 15.31], [2.146, 2.84, 15.284], [-1.54, 4.901, 15.343], [-2.767, 2.831, 15.301], [2.164, 6.955, 15.278], [0.928, 4.905, 15.338], [-4.007, 4.906, 15.344], [0.935, 8.998, 15.287], [-0.299, 6.954, 15.306], [-0.315, 1.436, 17.329], [4.618, 5.541, 17.333], [3.385, 3.486, 17.312], [-4.01, 7.599, 17.32], [-1.541, 3.492, 17.333], [3.391, 7.592, 17.329], [2.158, 5.547, 17.336], [0.92, 3.489, 17.325], [-2.771, 5.554, 17.356], [2.158, 9.65, 17.332], [0.933, 7.597, 17.322], [-0.307, 5.551, 17.351], [-5.237, 5.55, 17.346], [-0.303, 9.645, 17.316], [-1.537, 7.6, 17.324], [-1.545, 2.092, 19.355], [3.386, 6.192, 19.364], [2.151, 4.128, 19.336], [0.918, 2.087, 19.351], [-2.77, 4.155, 19.379], [2.162, 8.249, 19.349], [0.934, 6.193, 19.367], [-0.312, 4.145, 19.364], [-4.008, 6.194, 19.366], [0.927, 10.301, 19.361], [-0.301, 8.243, 19.351], [-1.534, 6.195, 19.367], [5.841, 6.192, 19.366], [-1.535, 10.285, 19.329], [-2.771, 8.244, 19.356]]}}, {"contact_face": "(100)", "contact_strains_percent": [-1.0, -1.0], "area_angstrom2": 47.4, "formula": "C45Ni64Si50", "electron_barrier_eV": 0.66, "hole_barrier_eV": 1.56, "interface_energy_J_per_m2": 1.44, "k_mesh": [4, 4, 1], "largest_force_eV_per_angstrom": 0.068, "relaxation_settled": true, "thickest_mixed_layer_angstrom": 0.0, "contact_atoms": 64, "contact_atoms_over_3.6_angstrom_from_the_semiconductors": 46, "structure_from_the_learned_potential": {"lattice_angstrom": [[3.079, 6.157, 0.0], [-6.157, 3.079, 0.0], [0.772, -0.015, 35.637]], "species": ["Ni", "Ni", "Ni", "Ni", "Ni", "Ni", "Ni", "Ni", "Ni", "Ni", "Ni", "Ni", "Ni", "Ni", "Ni", "Ni", "Si", "Si", "Si", "Si", "Si", "C", "C", "C", "C", "C", "Si", "Si", "Si", "Si", "Si", "C", "C", "C", "C", "C", "Si", "Si", "Si", "Si", "Si", "C", "C", "C", "C", "C", "Si", "Si", "Si", "Si", "Si", "C", "C", "C", "C", "C", "Si", "Si", "Si", "Si", "Si", "C", "C", "C", "C", "C", "Si", "Si", "Si", "Si", "Si", "C", "C", "C", "C", "C", "Si", "Si", "Si", "Si", "Si", "C", "C", "C", "C", "C", "Si", "Si", "Si", "Si", "Si", "C", "C", "C", "C", "C", "Si", "Si", "Si", "Si", "Si", "C", "C", "C", "C", "C", "Si", "Si", "Si", "Si", "Si", "Ni", "Ni", "Ni", "Ni", "Ni", "Ni", "Ni", "Ni", "Ni", "Ni", "Ni", "Ni", "Ni", "Ni", "Ni", "Ni", "Ni", "Ni", "Ni", "Ni", "Ni", "Ni", "Ni", "Ni", "Ni", "Ni", "Ni", "Ni", "Ni", "Ni", "Ni", "Ni", "Ni", "Ni", "Ni", "Ni", "Ni", "Ni", "Ni", "Ni", "Ni", "Ni", "Ni", "Ni", "Ni", "Ni", "Ni", "Ni"], "cartesian_positions_angstrom": [[0.751, 5.339, -14.054], [-3.835, 3.912, -14.054], [-0.762, 2.333, -14.038], [-2.322, 6.921, -14.037], [-0.003, 7.705, -14.011], [-3.081, 9.245, -13.979], [-1.542, 4.627, -13.929], [-4.62, 6.165, -13.86], [-4.461, 2.562, -12.317], [1.378, 6.688, -12.319], [-2.085, 2.932, -12.187], [-0.996, 6.316, -12.187], [0.385, 1.654, -12.092], [-3.47, 7.6, -12.094], [-3.206, 5.067, -12.045], [0.124, 4.183, -12.044], [-1.542, 4.624, -10.483], [-1.271, 1.569, -10.411], [-1.811, 7.676, -10.411], [-4.571, 4.634, -10.312], [1.49, 4.608, -10.311], [-1.525, 3.087, -9.292], [-1.556, 6.159, -9.292], [-4.622, 3.056, -9.268], [1.541, 6.188, -9.269], [-4.618, 6.161, -9.189], [-3.069, 3.059, -8.201], [-0.012, 6.185, -8.202], [-6.158, 3.082, -8.161], [-0.01, 3.091, -8.153], [-3.07, 6.153, -8.152], [-0.006, 4.642, -7.09], [-3.073, 4.601, -7.089], [-3.079, 1.542, -7.085], [-3.073, 7.699, -7.073], [-0.007, 1.544, -7.074], [-4.616, 4.617, -5.994], [1.535, 4.624, -5.994], [-1.539, 4.62, -5.992], [-1.543, 1.539, -5.988], [-1.536, 7.701, -5.988], [-4.617, 3.082, -4.897], [1.539, 3.081, -4.904], [1.538, 6.159, -4.897], [-1.539, 3.081, -4.899], [-1.54, 6.159, -4.9], [0.0, 6.157, -3.81], [-3.079, 3.079, -3.81], [-3.079, 6.157, -3.81], [0.0, 0.0, -3.81], [0.0, 3.079, -3.81], [-3.079, 1.539, -2.721], [-3.079, 4.618, -2.721], [-3.079, 7.696, -2.721], [0.0, 1.539, -2.721], [0.0, 4.618, -2.721], [1.539, 4.618, -1.633], [-1.539, 1.539, -1.633], [-1.539, 4.618, -1.633], [-1.539, 7.696, -1.633], [-4.618, 4.618, -1.633], [1.539, 6.157, -0.544], [-1.539, 3.079, -0.544], [-1.539, 6.157, -0.544], [-4.618, 3.079, -0.544], [1.539, 3.079, -0.544], [-3.079, 6.157, 0.544], [0.0, 0.0, 0.544], [0.0, 3.079, 0.544], [0.0, 6.157, 0.544], [-3.079, 3.079, 0.544], [-3.079, 7.696, 1.633], [0.0, 1.539, 1.633], [0.0, 4.618, 1.633], [-3.079, 1.539, 1.633], [-3.079, 4.618, 1.633], [-1.539, 4.618, 2.721], [-1.539, 7.696, 2.721], [-4.618, 4.618, 2.721], [1.539, 4.618, 2.721], [-1.539, 1.539, 2.721], [-1.539, 6.157, 3.81], [-4.618, 3.079, 3.81], [1.539, 3.079, 3.81], [1.539, 6.157, 3.81], [-1.539, 3.079, 3.81], [0.003, 3.079, 4.903], [0.0, 6.155, 4.902], [-3.081, 3.074, 4.903], [-3.08, 6.159, 4.899], [0.002, -0.006, 4.899], [-0.001, 1.531, 5.984], [-3.077, 4.622, 5.984], [-3.079, 7.694, 5.996], [-0.021, 7.689, 5.998], [0.021, 4.621, 5.998], [-1.548, 1.526, 7.062], [-1.53, 4.624, 7.062], [-4.617, 4.614, 7.07], [1.563, 4.624, 7.11], [-1.562, 7.683, 7.11], [-1.539, 3.075, 8.098], [-4.645, 3.077, 8.178], [-4.59, 6.15, 8.177], [1.535, 6.169, 8.199], [-1.536, 6.139, 8.2], [-3.065, 3.027, 9.219], [-0.012, 3.123, 9.219], [-0.026, 0.266, 9.318], [-3.051, 5.882, 9.318], [0.002, 6.154, 9.389], [-0.441, 4.49, 10.95], [-2.636, 1.657, 10.95], [-0.11, 1.923, 11.0], [-2.97, 4.223, 11.002], [-1.694, 6.7, 11.097], [1.694, 5.608, 11.098], [-4.097, 6.31, 11.225], [-5.142, 2.92, 11.23], [-1.539, 3.074, 12.769], [0.0, 6.153, 12.838], [-4.617, 4.615, 12.889], [-3.08, 7.691, 12.92], [-2.293, 5.373, 12.948], [-0.784, 0.776, 12.949], [-3.79, 2.289, 12.961], [0.712, 3.859, 12.963], [-0.78, 4.61, 14.661], [-0.019, 2.304, 14.648], [-3.859, 6.152, 14.654], [-3.062, 3.844, 14.647], [-2.301, 1.538, 14.659], [1.526, 5.389, 14.66], [-5.378, 3.074, 14.652], [-1.528, 6.916, 14.66], [-1.542, 3.072, 16.41], [-0.767, 0.762, 16.401], [-4.62, 4.611, 16.398], [-3.846, 2.307, 16.399], [-0.0, 6.154, 16.409], [0.766, 3.841, 16.399], [-3.078, 7.693, 16.398], [-2.314, 5.384, 16.401], [-2.31, 1.533, 18.149], [1.542, 5.379, 18.147], [-5.388, 3.072, 18.148], [-1.541, 6.926, 18.145], [-0.771, 4.613, 18.139], [-0.001, 2.298, 18.146], [-3.85, 6.152, 18.137], [-3.084, 3.846, 18.148], [-0.008, 6.139, 19.885], [0.772, 3.833, 19.887], [-3.078, 7.672, 19.899], [-2.313, 5.391, 19.887], [-1.534, 3.084, 19.885], [-0.77, 0.753, 19.894], [-4.619, 4.629, 19.899], [-3.85, 2.312, 19.894]]}, "structure_relaxed_in_r2scan": {"lattice_angstrom": [[3.079, 6.157, 0.0], [-6.157, 3.079, 0.0], [0.777, -0.012, 35.696]], "species": ["Ni", "Ni", "Ni", "Ni", "Ni", "Ni", "Ni", "Ni", "Ni", "Ni", "Ni", "Ni", "Ni", "Ni", "Ni", "Ni", "Si", "Si", "Si", "Si", "Si", "C", "C", "C", "C", "C", "Si", "Si", "Si", "Si", "Si", "C", "C", "C", "C", "C", "Si", "Si", "Si", "Si", "Si", "C", "C", "C", "C", "C", "Si", "Si", "Si", "Si", "Si", "C", "C", "C", "C", "C", "Si", "Si", "Si", "Si", "Si", "C", "C", "C", "C", "C", "Si", "Si", "Si", "Si", "Si", "C", "C", "C", "C", "C", "Si", "Si", "Si", "Si", "Si", "C", "C", "C", "C", "C", "Si", "Si", "Si", "Si", "Si", "C", "C", "C", "C", "C", "Si", "Si", "Si", "Si", "Si", "C", "C", "C", "C", "C", "Si", "Si", "Si", "Si", "Si", "Ni", "Ni", "Ni", "Ni", "Ni", "Ni", "Ni", "Ni", "Ni", "Ni", "Ni", "Ni", "Ni", "Ni", "Ni", "Ni", "Ni", "Ni", "Ni", "Ni", "Ni", "Ni", "Ni", "Ni", "Ni", "Ni", "Ni", "Ni", "Ni", "Ni", "Ni", "Ni", "Ni", "Ni", "Ni", "Ni", "Ni", "Ni", "Ni", "Ni", "Ni", "Ni", "Ni", "Ni", "Ni", "Ni", "Ni", "Ni"], "cartesian_positions_angstrom": [[0.748, 5.355, -14.046], [-3.838, 3.895, -14.046], [-0.761, 2.324, -14.052], [-2.327, 6.928, -14.051], [-0.005, 7.704, -14.04], [-3.086, 9.243, -14.009], [-1.544, 4.623, -13.974], [-4.621, 6.164, -13.897], [-4.495, 2.496, -12.344], [1.402, 6.751, -12.341], [-2.121, 2.972, -12.23], [-0.967, 6.278, -12.233], [0.426, 1.638, -12.115], [-3.512, 7.611, -12.113], [-3.191, 5.109, -12.041], [0.109, 4.142, -12.043], [-1.539, 4.618, -10.449], [-1.269, 1.568, -10.388], [-1.806, 7.671, -10.389], [-4.568, 4.631, -10.293], [1.482, 4.607, -10.291], [-1.525, 3.082, -9.274], [-1.553, 6.156, -9.276], [-4.618, 3.051, -9.259], [1.541, 6.186, -9.259], [-4.618, 6.158, -9.181], [-3.07, 3.051, -8.187], [-0.008, 6.186, -8.186], [-6.157, 3.079, -8.155], [-0.007, 3.088, -8.142], [-3.071, 6.149, -8.142], [-0.004, 4.638, -7.084], [-3.074, 4.599, -7.085], [-3.078, 1.54, -7.074], [-3.072, 7.698, -7.07], [-0.005, 1.539, -7.07], [-4.615, 4.615, -5.99], [1.537, 4.622, -5.99], [-1.539, 4.618, -5.99], [-1.542, 1.536, -5.984], [-1.536, 7.7, -5.984], [-4.617, 3.08, -4.897], [1.539, 3.079, -4.904], [1.538, 6.156, -4.897], [-1.538, 3.079, -4.9], [-1.54, 6.157, -4.9], [0.0, 6.157, -3.81], [-3.079, 3.079, -3.81], [-3.079, 6.157, -3.81], [0.0, 0.0, -3.81], [0.0, 3.079, -3.81], [-3.079, 1.539, -2.721], [-3.079, 4.618, -2.721], [-3.079, 7.696, -2.721], [0.0, 1.539, -2.721], [0.0, 4.618, -2.721], [1.539, 4.618, -1.633], [-1.539, 1.539, -1.633], [-1.539, 4.618, -1.633], [-1.539, 7.696, -1.633], [-4.618, 4.618, -1.633], [1.539, 6.157, -0.544], [-1.539, 3.079, -0.544], [-1.539, 6.157, -0.544], [-4.618, 3.079, -0.544], [1.539, 3.079, -0.544], [-3.079, 6.157, 0.544], [0.0, 0.0, 0.544], [0.0, 3.079, 0.544], [0.0, 6.157, 0.544], [-3.079, 3.079, 0.544], [-3.079, 7.696, 1.633], [0.0, 1.539, 1.633], [0.0, 4.618, 1.633], [-3.079, 1.539, 1.633], [-3.079, 4.618, 1.633], [-1.539, 4.618, 2.721], [-1.539, 7.696, 2.721], [-4.618, 4.618, 2.721], [1.539, 4.618, 2.721], [-1.539, 1.539, 2.721], [-1.539, 6.157, 3.81], [-4.618, 3.079, 3.81], [1.539, 3.079, 3.81], [1.539, 6.157, 3.81], [-1.539, 3.079, 3.81], [0.003, 3.08, 4.898], [-0.0, 6.156, 4.899], [-3.082, 3.076, 4.898], [-3.081, 6.16, 4.893], [0.002, -0.004, 4.893], [-0.0, 1.532, 5.977], [-3.079, 4.623, 5.977], [-3.079, 7.695, 5.982], [-0.02, 7.691, 5.992], [0.019, 4.621, 5.992], [-1.548, 1.53, 7.048], [-1.532, 4.624, 7.048], [-4.619, 4.616, 7.06], [1.566, 4.624, 7.093], [-1.568, 7.687, 7.094], [-1.54, 3.077, 8.084], [-4.646, 3.079, 8.164], [-4.592, 6.154, 8.162], [1.536, 6.169, 8.181], [-1.539, 6.142, 8.181], [-3.067, 3.023, 9.195], [-0.014, 3.13, 9.194], [-0.027, 0.269, 9.292], [-3.055, 5.885, 9.29], [-0.001, 6.155, 9.352], [-0.481, 4.506, 10.945], [-2.592, 1.644, 10.941], [-0.093, 1.97, 11.015], [-2.985, 4.182, 11.017], [-1.654, 6.734, 11.131], [1.656, 5.573, 11.131], [-4.029, 6.281, 11.243], [-5.207, 2.949, 11.243], [-1.538, 3.076, 12.792], [-0.001, 6.154, 12.868], [-4.617, 4.614, 12.906], [-3.078, 7.692, 12.936], [-2.304, 5.369, 12.949], [-0.775, 0.781, 12.946], [-3.807, 2.29, 12.94], [0.731, 3.858, 12.942], [-0.786, 4.614, 14.661], [-0.004, 2.314, 14.649], [-3.846, 6.148, 14.663], [-3.073, 3.836, 14.649], [-2.292, 1.535, 14.658], [1.521, 5.374, 14.658], [-5.389, 3.08, 14.658], [-1.521, 6.93, 14.658], [-1.542, 3.074, 16.41], [-0.766, 0.765, 16.41], [-4.614, 4.61, 16.418], [-3.844, 2.306, 16.411], [0.004, 6.153, 16.417], [0.765, 3.835, 16.414], [-3.081, 7.695, 16.412], [-2.31, 5.391, 16.413], [-2.304, 1.532, 18.171], [1.545, 5.378, 18.175], [-5.39, 3.072, 18.17], [-1.534, 6.929, 18.176], [-0.773, 4.616, 18.165], [-0.0, 2.304, 18.175], [-3.843, 6.154, 18.176], [-3.085, 3.843, 18.173], [0.011, 6.134, 19.928], [0.771, 3.826, 19.928], [-3.086, 7.686, 19.94], [-2.307, 5.4, 19.929], [-1.548, 3.092, 19.924], [-0.762, 0.769, 19.931], [-4.608, 4.616, 19.938], [-3.852, 2.302, 19.93]]}}], "notes_on_the_results": {"notes": ["in 1 of its 3 cells the two crystals have mixed, so the interface isn't abrupt: the barrier there is that of the mixed layer found, and not of the contact's own crystal and face, and the interface energy includes the heat of that reaction, as far as this thin cell and short search let it go", "the search could add or remove atoms at the chemical potentials given, as if from a reservoir, and the interface energy includes what that gained; had the two crystals been their only source, with pure elements left over, the same cells would give 1.41 J/m², or less if those elements reacted in turn", "the learned potential has no spin; in r²SCAN the moments were started parallel, and some may have turned over; no other start was tried, though another order may lie lower, and the real crystal may be antiferromagnetic or nonmagnetic"]}, "run_times": ["structure search with the learned potential PET-MAD, 7 runs (159 to 259 atoms): 651 to 1,641 s each on 16 vCPUs (AMD EPYC, Intel Xeon).", "r²SCAN relaxation in our DFT code, 3 runs (159 to 258 atoms): 426 to 1,066 s each on 16 vCPUs (Intel Xeon).", "r²SCAN single point in our DFT code (203 atoms): 3,067 s on 60 vCPUs (Intel Xeon).", "r²SCAN single point in our DFT code (258 atoms): 506 s on 60 vCPUs (AMD EPYC).", "r²SCAN single point in our DFT code (159 atoms): 708 s on 16 vCPUs (Intel Xeon).", "r²SCAN relaxation of the bulk contact, strained and unstrained, in our DFT code, 3 runs (1 atoms): 92 to 192 s each on 4 vCPUs (Intel Xeon)."]}